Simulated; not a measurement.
{"formula": "Rb2MnSnO4", "space_group": "I-4", "property": "magnetic ground state among collinear orders", "method": {"name": "r²SCAN+U (U = 1.7 eV on Mn)", "program": "dft", "known_error": "On oxides and halides with a U in our tests, it told rightly whether a magnet has a net moment or is an antiferromagnet in 158 of 184, missed measured ordered moments by 0.3 μB on average, and gave an order to 10 of 11 that really have none. Its competing phases and elements may have used any of our builds. Put on one zero, their energies agreed within 0.13 meV per atom in nine of ten, but about one magnetic run in fifty ended in another state."}, "notes": ["The moments are spins alone, and a site's is that within a sphere whose radius is about 0.4 of its atom's shortest bond.", "The values with spin–orbit coupling rest on a further run, with no atom moved and the spins started along c. All the others leave it out.", "In our tests on oxides of divalent Mn or Ni, the gap in r²SCAN with a U was mostly too narrow, by up to 1.8 eV."], "caution": "Some of these results are doubtful; see the notes after them.", "structure": {"cell": {"a": 6.108, "c": 7.983}, "sites": [["Rb", "2a", 0, 0, 0], ["Rb", "2c", 0, 0.5, 0.25], ["Mn", "2b", 0, 0, 0.5], ["Sn", "2d", 0, 0.5, 0.75], ["O", "8g", 0.1352, 0.2627, 0.6202]], "relaxed_in": "r²SCAN+U (U = 1.7 eV on Mn)", "starting_structure": "a calculated one from the Alexandria database"}, "values": {"magnetic_order": "antiferromagnetic", "kind_of_order_is_decided_in_this_method": false, "net_moment_μB_per_formula_unit": 0.0, "site_moments_μB": {"Mn": [4.03, -4.03], "O": [0.03, -0.03]}, "with_spin_orbit": {"sizes_of_spin_moments_μB": {"Mn": 4.03}}, "without_it_on_the_same_k_points": {"sizes_of_spin_moments_μB": {"Mn": 4.03}}, "list_of_orders": [{"order": "the ground state's order (spins opposed in half of the Mn–Mn pairs at 5.88 Å and all at 6.11 Å)", "energy_meV_per_magnetic_atom": -0.5}, {"order": "spins opposed in half of the Mn–Mn pairs at 5.88 Å and half at 6.11 Å", "energy_meV_per_magnetic_atom": -0.2}, {"order": "parallel spins", "energy_meV_per_magnetic_atom": 0}, {"order": "spins opposed in all of the Mn–Mn pairs at 5.88 Å and none at 6.11 Å", "energy_meV_per_magnetic_atom": 0.0}]}, "ground_state": {"method": "r²SCAN+U", "program": "dft", "energy_above_hull_meV_per_atom": 30}, "notes_on_the_results": {"notes": ["By their coarse meshes of k-points, the list's energies can be several meV off.", "The lowest orders that were compared lie within 1 meV per magnetic atom of each other, so in this method the crystal would order only below about 10 K, if at all, unless other pairs of spins couple more strongly.", "The magnetic order is undecided, since the lowest states are too close to rank with confidence. One of them has a net moment of 5.0 μB per formula unit, and the values are for another. Spins are opposed in half of the Mn–Mn pairs at 5.88 Å and in all at 6.11 Å. The spins form alternating (110) layers, 4.3 Å apart.", "This is the lowest state found from four collinear starts. The list's distances and energies, per Mn, are from rougher runs with fewer k-points, on the structure relaxed from parallel spins. With the full k-points, and relaxed only where that promised a gain, this state lies 0.4 meV per Mn below parallel spins. Relaxing this order promised next to no gain, so its structure is the one to which the parallel start relaxed. The gap depends on the order: in r²SCAN+U and on the same k-points, another state, with a net moment of 5.0 μB per formula unit, has a gap that is 0.31 eV narrower. In the rougher runs, an opposed order at 0.0 meV per Mn has a gap in r²SCAN+U that is 0.36 eV wider than parallel spins'."]}}